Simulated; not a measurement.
{"film": "amorphous Al₃O₃N", "guest": "Al", "method": "Plane-wave PAW DFT in our DFT code, at Γ, in fixed periodic cells with one added atom of the guest. Many starts were proposed by a learned potential, and r²SCAN found every structure here, with a cutoff of 330 eV, coarse grids and a held total spin. Energies are single points at those structures, with a free spin and the program's search for lower electronic states, in r²SCAN, r²SCAN+rVV10 and PBEsol at 570 eV, and in HSE06 and DD-PBE0 at 510 eV. (The cutoffs are smooth, and the program's warnings quote their upper ends, 10% higher.) Another method may prefer another site, spin or path than r²SCAN's. DD-PBE0 is PBE0 with 1/ε∞ of exact exchange, here 0.31. A full shell with a wide gap was tested for a magnetic state only in r²SCAN. There is no spin–orbit coupling, and no thermal or zero-point term. A cell's highest filled and lowest empty Kohn–Sham levels are given where they lie at the guest, shifted for its images, which can put them outside the gap.", "cells": "The film is modelled by 6 periodic cells, with no surface, which were chosen from 12 for a low energy and a wide gap. First the learned potential PET-MAD-S 1.6 quenched them from the melt at a median rate of about 60 K/ps, with springs to keep hot anions from pairing. r²SCAN, in an earlier build of our DFT code, then aged each by keeping whichever of over 100 local disturbances lowered it, and r²SCAN+rVV10 relaxed it to zero stress. This record uses 2 of them.", "check_against_measurements": "We found no measured energy of solution or charge level to check these against. Ten ions' bonds in silica, two silicate glasses and As₂Se₃ were a mean of 3.7% from those in X-ray absorption, and mostly too long, which missed our mark of 3%. The measured ions have compensating charges nearby, which these lack, and six are in a glass of another composition.", "known_errors": "Cells scatter by a median 0.14 eV, and in 10 trials another seed's first search moved the stablest energy by a mean of 0.15 eV (each about 6% of a typical one), and at worst by 0.65 eV. In cells four times as large, 9 energies at charge +1 moved by a mean of 0.02 eV (about 1%), 16 at +2 by 0.10 eV (2%), and 10 at higher charges by 0.25 eV (5%), and at worst by 0.53 eV. About a tenth of charged sites have a potential that is centred away from the guest, and can be further off. VASP's r²SCAN, at the same structures, differed from 21 energies of solution by a mean of 0.04 eV (1.5%). A search twice as hard found a site over 0.1 eV lower for 16 of 81 charges, and ended that much higher for 3. Real films have rarer and deeper sites, and other defects, than a few small cells do, and their density may differ.", "film_alone": {"atoms_in_a_cell": {"Al": 48, "N": 16, "O": 48}, "density_g_per_cm3": 3.19, "r²SCAN_permittivity_at_Γ_as_a_median_of_three_cells": {"static": 8.93, "optical": 3.19}, "gap_at_Γ_eV": {"r²SCAN": 3.8, "r²SCAN+rVV10": 3.74, "PBEsol": 3.14, "HSE06": 4.7, "DD-PBE0": 5.99}}, "definitions": "An energy of solution is that of moving one atom from its own crystal (fcc Al, relaxed in each semilocal method on a dense mesh), or from the vacuum, to the lowest site found in a cell. Any electrons go to or from the middle of that method's gap. A real contact sets another Fermi level, and each eV higher adds the charge × 1 eV, so a negative energy needn't mean that the metal dissolves. A charge is the whole cell's, and needn't be the guest's oxidation state. Its images are corrected by Kumagai and Oba's scheme. Charges from 0 to +3 were tried. A learned potential relaxed over 100 starts in a cell, in its voids and its bonds, and at each charge r²SCAN relaxed the lowest few and some others. The guest replaces no atom, so a slow reaction with the film could end lower. A charge has values only if r²SCAN leaves no loose electron, hole or spin in the film in at least half of the cells, though the film's own bonds may take up or give a pair of electrons. A level under 0 or over the gap lies in a band. Two of the film's atoms count as bonded up to 0.33 Å over their covalent radii's sum, unless both are Si, Ge, B or P and they share two or more N, O or C neighbours. A bond is listed as broken or made only if their distance also changes by over 0.5 Å, and a metal's contacts with metals, Si or Ge aren't listed.", "stablest_charge_at_mid-gap": {"r²SCAN": "+3", "r²SCAN+rVV10": "+3", "PBEsol": "+3", "HSE06": "+3", "DD-PBE0": "+3"}, "references'_moments_μB": {"the_free_atom": 1.0}, "mean_charge_levels_over_the_valence_edge_eV": {"r²SCAN": {"+3/+1": 2.37}, "r²SCAN+rVV10": {"+3/+1": 2.34}, "PBEsol": {"+3/+1": 2.01}, "HSE06": {"+3/+1": 3.07}, "DD-PBE0": {"+3/+1": 3.82}}, "methods_agree_on": {"the_stablest_charge": true, "the_sign_from_its_crystal": true, "the_sign_from_the_free_atom": true}, "by_charge": {"+1": {"mean_from_its_crystal_eV": {"r²SCAN": 0.41, "r²SCAN+rVV10": 0.22, "PBEsol": 0.07}, "mean_from_the_free_atom_eV": {"r²SCAN": -3.18, "r²SCAN+rVV10": -3.52, "PBEsol": -3.74, "HSE06": -3.2, "DD-PBE0": -3.31}, "r²SCAN_lowest_sites": {"cell 1": {"charge_correction_in_that_eV": 0.15, "film's_bonds_changed": {"broken": {"Al–N": 1, "Al–O": 5}, "made": {"Al–O": 3, "Al–N": 1}}, "neighbours_Å": "O 1.85, O 1.92, O 1.93, O 2.02, Al 2.79", "guest's_Bader_charge_e": 2.07, "cell's_moment_μB": 0, "highest_filled_level": {"over_the_film's_valence_edge_eV": 0.74, "share_on_the_guest": 0.26}}, "cell 2": {"from_its_crystal_eV": 0.66, "charge_correction_in_that_eV": 0.28, "film's_bonds_changed": {"broken": {"Al–O": 4}, "made": {"Al–O": 4}}, "neighbours_Å": "O 1.77, O 1.90, O 1.94, Al 2.52", "cell's_moment_μB": 0, "highest_filled_level": {"over_the_film's_valence_edge_eV": 0.6, "share_on_the_guest": 0.31}, "atoms_within_3.6_Å_of_the_guest_xyz": "O -1.67 -0.58 0.10; O -0.76 1.72 -0.30; O 0.90 0.38 -1.68; Al 1.04 0.78 2.16; Al -0.22 1.68 -2.02; Al -1.53 -2.26 0.83; N 0.01 -2.92 -0.03; O -0.62 -1.86 2.36; Al 1.04 -2.62 1.54; O -0.44 0.94 3.15; N 1.43 2.53 1.62; Al 0.46 3.29 0.17; Al 2.52 -0.17 -2.29; O 2.59 -1.72 -1.44; Al -2.22 2.57 0.45; Al -3.25 -0.96 -0.79; Al 1.20 -2.93 -1.49; O -2.23 -1.46 -2.39"}}}}, "charges_with_no_value": {"0": "In r²SCAN an electron lies in the film, away from the guest, in most or all of the cells.", "+2": "In r²SCAN an electron lies in the film, away from the guest, in most or all of the cells."}, "doubts": ["Some of these results are doubtful; see the notes after them."], "notes_on_the_results": {"doubts": ["At charge +3 in cell 1, the film ends 0.59 eV lower in r²SCAN once the guest is taken out again, and that gain isn't counted."]}, "run_times": ["the guest's starting places, by geometry alone, 2 runs: 6 s each on 4 vCPUs (AMD EPYC).", "relaxations with a learned potential, and not DFT, 16 runs (113 atoms): 7 to 24 s each on one shared H100.", "relaxations at each charge, in r²SCAN at the searches' cutoff, in our DFT code, 2 runs (113 atoms): 577 to 676 s each on 8 vCPUs (AMD EPYC).", "single points in r²SCAN, then r²SCAN+rVV10, then PBEsol, with the search for lower states, in our DFT code, 6 runs (112 to 113 atoms): 37 to 90 s each on 8 vCPUs (AMD EPYC).", "single points in HSE06, then DD-PBE0, with the search for lower states, in our DFT code, 6 runs (112 to 113 atoms): 12 to 21 s each on one H200.", "relaxations at each charge, in r²SCAN at the searches' cutoff, in our DFT code, 2 runs (113 atoms): 35 to 84 s each on 4 vCPUs (AMD EPYC).", "relaxations of the film with the guest taken out, in r²SCAN at the searches' cutoff, in our DFT code, 2 runs (112 atoms): 211 to 258 s each on 4 vCPUs (AMD EPYC).", "single points in r²SCAN, with the search for lower states, in our DFT code, 2 runs (112 atoms): 75 to 82 s each on 8 vCPUs (AMD EPYC).", "the free atom in r²SCAN, in our DFT code (1 atoms): 227 s on 8 vCPUs (AMD EPYC).", "the free atom in r²SCAN+rVV10, in our DFT code (1 atoms): 298 s on 8 vCPUs (AMD EPYC).", "the free atom in PBEsol, in our DFT code (1 atoms): 52 s on 8 vCPUs (AMD EPYC).", "the free atom in HSE06, in our DFT code (1 atoms): 107 s on 8 vCPUs (AMD EPYC).", "the free atom in DD-PBE0, in our DFT code (1 atoms): 121 s on 8 vCPUs (AMD EPYC).", "the guest's own crystal, relaxed in r²SCAN, in our DFT code (1 atoms): 9 s on 8 vCPUs (AMD EPYC).", "the guest's own crystal, relaxed in r²SCAN+rVV10, in our DFT code (1 atoms): 8 s on 8 vCPUs (AMD EPYC).", "the guest's own crystal, relaxed in PBEsol, in our DFT code (1 atoms): 6 s on 8 vCPUs (AMD EPYC)."]}